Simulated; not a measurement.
{"formula": "AgAu3Zn2", "space_group": "Cmmm", "property": "Bader charges", "method": {"name": "r²SCAN, with Bader's analysis of the density", "program": "our DFT code", "known_error": "In our tests on over 100 crystals, our DFT code's and VASP's mean charges of an element differed by 0.01 e in the median, and by about 0.3 e at most, in perchlorates, where our DFT code's match a calculation with all the electrons."}, "notes": ["A Bader charge is not an oxidation state: in a salt it's usually smaller, and in an alloy it also counts how the atoms share the space.", "Our own script averages the atoms' charges, and gives any maximum of the density on a bond between two like atoms of a non-metal or metalloid to those atoms.", "Electrons between the atoms, as in an electride, count as an atom's unless the density has a maximum there.", "The values leave out spin–orbit coupling."], "values": {"mean_charges_e": {"Ag": 0.2, "Au": -0.49, "Zn": 0.63}, "mean_basin_volumes_Å3": {"Ag": 15.5, "Au": 19.8, "Zn": 11.5}}, "structure": {"cell": {"a": 4.61, "b": 13.73, "c": 3.087}, "sites": [["Ag", "2a", 0, 0, 0], ["Au", "2c", 0.5, 0, 0.5], ["Au", "4j", 0, 0.1803, 0.5], ["Zn", "4i", 0, 0.3418, 0]], "relaxed_in": "r²SCAN", "starting_structure": "a calculated one from the Alexandria database"}, "ground_state": {"method": "r²SCAN", "program": "our DFT code", "energy_above_hull_meV_per_atom": 19, "magnetic_order": "none"}, "run_times": {"this_property": ["Our DFT code, r²SCAN single point with Bader charges (6 atoms, 864 k-points): 24 s on 4 vCPUs (AMD EPYC)."]}}